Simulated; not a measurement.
{"formula": "Sm(OH)2F", "space_group": "P2_1/m", "property": "refractive index and optical absorption", "method": {"name": "r²SCAN by independent particles, moved to HSE06's gap, without excitons, local fields, phonons or spin–orbit coupling", "program": "our DFT code", "known_error": "We have no test with 4f electrons held in the core, and in our tests on 54 other crystals with direct gaps over 1.2 eV, it missed the refractive index measured below the gap by 3% on average."}, "notes": ["The 4f electrons of Sm are held in the core, so every transition from or to them is missing, and the real crystal can absorb light below these onsets.", "The onsets share the error of HSE06's gap. In our tests on 19 crystals other than halides to which it gave over 6 eV, HSE06 missed the measured gap, mostly an edge of absorption, by 0.65 eV on average, and was usually too narrow.", "The remaining notes are on the crystal's structure and ground state.", "Sm is calculated as trivalent, with its 4f electrons held in the core, so their moment and levels are left out. Its PAW file is pslibrary's, regenerated with an added f projector that was set by agreement with VASP.", "Sm's empty 4f level may really lie below the conduction band, and narrow the gap.", "The gap in r²SCAN is usually too narrow, unless a real 4f level lies inside it."], "structure": {"cell": {"a": 6.177, "b": 3.668, "c": 6.302, "beta": 120.69}, "sites": [["Sm", "2e", 0.1604, 0.25, 0.3273], ["O", "2e", 0.1097, 0.25, 0.9199], ["O", "2e", 0.805, 0.25, 0.3924], ["H", "2e", 0.2488, 0.25, 0.892], ["H", "2e", 0.635, 0.25, 0.2551], ["F", "2e", 0.58, 0.25, 0.6786]], "relaxed_in": "r²SCAN", "starting_structure": "a calculated one from the Open Quantum Materials Database"}, "values": {"refractive_index_at_long_wavelengths": 1.67, "electronic_permittivity": 2.8, "refractive_index_at_589_nm": 1.69, "refractive_index_at_589_nm_by_polarisation": {"at 25° from c": 1.68, "at 56° from a": 1.69, "along b": 1.69}, "birefringence_at_long_wavelengths": 0.009, "birefringence_at_589_nm": 0.011, "abbe_number": 68, "onset_of_direct_absorption_at_1_per_μm_eV": 6.42, "onset_above_band_gap_eV": 0.05, "onset_of_direct_absorption_at_10_per_μm_eV": 8.41, "direct_absorption_at_589_nm_per_μm": 0, "efficiency_of_an_ideal_solar_cell_0.5_μm_thick_by_direct_absorption_percent": 0.0}, "ground_state": {"method": "r²SCAN", "program": "our DFT code", "energy_above_hull_meV_per_atom": 0, "magnetic_order_without_4f_moments": "none"}, "notes_on_the_results": {"notes": ["Every transition is moved up by 1.18 eV, which makes the least direct gap 6.37 eV, as in HSE06. That is also its band gap.", "The transition across r²SCAN's least direct gap, at Γ, is allowed: its Kane energy 2|p|²/m is 1.50 eV, as a mean over polarisations.", "Some polarisation reaches 1 per μm at 6.37 eV, and at 7.31 eV all of them do, a spread of 0.94 eV. The first polarisation lies along b and the last at 12° from a, 90° apart.", "Up to 13 eV, the mean ε₂, smoothed by 0.1 eV, has peaks of 4.3 at 10.2 eV and 5.1 at 11.4 eV."]}, "run_times": {"this_property": ["Our DFT code, HSE06 single point with band energies (12 atoms, 45 k-points, bands at 3 k-points): 33 s on 16 vCPUs (Intel Xeon).", "Our DFT code, r²SCAN single point with independent-particle optics (12 atoms, 144 k-points, 72-point k-mesh for the optics, 73 bands, k·p interpolation between the k-points): 39 s on 4 vCPUs (Intel Xeon).", "Our DFT code, r²SCAN single point with independent-particle optics (12 atoms, 144 k-points, 1 k-point for the optics, 31 empty bands): 18 s on 4 vCPUs (Intel Xeon).", "Together these used 13 vCPU-minutes."]}}